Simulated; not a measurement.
{"formula": "MgZr4(PO4)6", "space_group": "Pc", "property": "orbital make-up of the electronic states", "method": {"name": "r²SCAN, with Löwdin's projections of the states", "program": "our DFT code", "known_error": "In our tests on 61 crystals, our DFT code and VASP agreed within 0.05 eV on a centre and 1 point on a share nine times in ten, but another choice of orbitals often changes a share by 10 to 60% of itself, and typically moves a centre by 0.1 eV, or by 0.3 for an early metal's d and 0.7 for a metal's p."}, "notes": ["Our DFT code projects the states on free atoms' orbitals, made orthogonal by Löwdin's method, and our own script averages over energy, so counts and shares are approximate.", "A shell's centre is the mean energy of the middle 80% of its filled states, over all its element's atoms, and its marks are the means around their 10% and 90% points. Its count includes its share of the bonds, so a formally empty shell has one too.", "What a shell has below the lowest energy that is counted, as in the 2s bands of N, O and F, is left out, so its count can be short.", "Energies are from the valence-band top, and states are counted down to −12 eV. A shell may have gaps between its marks, so its centre is a mean and needn't be a level. Weight in a distant band can pull a mark far out, and the centre too.", "The shares of the highest filled and the lowest empty state are means over any states that are degenerate with them. Those within 0.3 eV can differ, since a flatter band nearby can outweigh that state.", "The rest of the states lies in shells that aren't named, such as most elements' outer s, or in no orbital, as between the atoms. Most metals' empty p shells aren't projected on, so their neighbours' counts and shares take in part of that weight.", "The remaining notes are on the crystal's structure and ground state.", "The gap in r²SCAN is typically 20 to 30% too narrow, by our tests."], "structure": {"cell": {"a": 8.902, "b": 8.947, "c": 15.266, "beta": 125.21}, "sites": [["Mg", "2a", 0.0104, 0.0426, 0.0139], ["Zr", "2a", 0.109, 0.3052, 0.5655], ["Zr", "2a", 0.3315, 0.2669, 0.3006], ["Zr", "2a", 0.5934, 0.2217, 0.0628], ["Zr", "2a", 0.8222, 0.2259, 0.7857], ["P", "2a", 0.2154, 0.3708, 0.8239], ["P", "2a", 0.4254, -0.0022, 0.1723], ["P", "2a", 0.5047, 0.4986, 0.1887], ["P", "2a", 0.721, 0.1304, 0.5321], ["P", "2a", 0.9345, 0.3348, 0.0398], ["P", "2a", 0.9946, 0.139, 0.3292], ["O", "2a", 0.0242, 0.2538, 0.4125], ["O", "2a", 0.0624, 0.3313, 0.8377], ["O", "2a", 0.0987, 0.2429, 0.1307], ["O", "2a", 0.1573, 0.3197, 0.7123], ["O", "2a", 0.1628, 0.1388, 0.3253], ["O", "2a", 0.2345, 0.082, 0.6071], ["O", "2a", 0.242, 0.4589, 0.3319], ["O", "2a", 0.355, 0.3858, 0.6159], ["O", "2a", 0.3905, 0.2882, 0.9092], ["O", "2a", 0.4301, 0.0979, 0.2545], ["O", "2a", 0.4336, 0.0866, 0.0897], ["O", "2a", 0.4545, 0.4167, 0.2558], ["O", "2a", 0.5203, 0.3923, 0.1169], ["O", "2a", 0.5648, 0.2338, 0.4517], ["O", "2a", 0.5799, 0.1156, 0.7299], ["O", "2a", 0.6634, 0.0333, 0.0118], ["O", "2a", 0.6888, 0.4201, 0.7604], ["O", "2a", 0.7811, 0.3493, 0.0543], ["O", "2a", 0.7868, 0.1789, 0.6452], ["O", "2a", 0.8188, 0.17, 0.2198], ["O", "2a", 0.8856, 0.1421, 0.5228], ["O", "2a", 0.8749, 0.2329, 0.942], ["O", "2a", 0.9899, 0.511, 0.5255], ["O", "2a", 0.9747, 0.017, 0.8688]], "relaxed_in": "r²SCAN", "starting_structure": "a calculated one from the Materials Project"}, "values": {"filled_shells": {"Zr 4d": {"electrons_per_atom": 1.7, "centre_eV": -3.84, "lower_mark_eV": -7.2, "upper_mark_eV": -1.1}, "P 3p": {"electrons_per_atom": 1.0, "centre_eV": -5.01, "lower_mark_eV": -6.0, "upper_mark_eV": -2.4}, "O 2p": {"electrons_per_atom": 5.0, "centre_eV": -2.7, "lower_mark_eV": -6.1, "upper_mark_eV": -0.4}}, "shares_within_0.3_eV_of_the_valence_band_top_percent": {"O 2p": 98, "Zr 4d": 1, "the rest": 1}, "shares_within_0.3_eV_of_the_conduction_band_bottom_percent": {"Zr 4d": 80, "O 2p": 9, "P 3p": 5, "the rest": 6}, "shares_of_the_highest_filled_state_percent": {"O 2p": 99, "the rest": 1}, "shares_of_the_lowest_empty_state_percent": {"Zr 4d": 80, "O 2p": 8, "P 3p": 4, "the rest": 8}}, "ground_state": {"method": "r²SCAN", "program": "our DFT code", "energy_above_hull_meV_per_atom": 6, "magnetic_order": "none"}, "run_times": {"this_property": ["Our DFT code, r²SCAN single point with density of states (70 atoms, 3×3×3 k-mesh, 245-point k-mesh for the density of states): 11 min on 16 vCPUs (AMD EPYC)."]}}